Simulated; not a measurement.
{"step": "Ge–H → bare Ge + H on a nearby anion", "site": "a dangling bond on Ge, backed by three Ge", "place": "0.7 Å into the Ge from interface 2, the lower (001) face of Ge under HfO₂", "stack": "HfO₂ on Ge(001)", "series": ["the step X–H → bare X + H on a nearby anion (X is the site's own atom), at the dangling bonds in a stack of HfO₂ on Ge(001)"], "model": "The clean cell has 215 atoms and is 11.4 × 11.4 Å in the plane. It repeats 15 Å of Ge and 13 Å of amorphous HfO₂, with no vacuum. The cell is a periodic stack of 15 Å of Ge(001), at its own r²SCAN lattice in the plane, and 13 Å of amorphous HfO₂, of about 10.0 g/cm³. The channel's two faces have 24 Ge–O and 4 Ge–H bonds, and 2 Ge–Ge between their own atoms. The film has just enough oxygen to close every shell. The learned potentials NEP89 and PET-MAD melted the film and cooled it over about 160 ps, with restraints that kept the faces' chosen bonds, the layers and a small dipole, and kept it from crystallising. It was chosen from several such quenches for a clean gap and a weak field in the channel, in r²SCAN. r²SCAN made and undid 12 defects in it, to let it settle, and relaxed its atoms and its period. A real interface has many local structures, and this is only one model.", "method": "Plane-wave PAW DFT in our DFT code, with waves that fade out about a cutoff of 510 eV and end at 561, the one k-point (¼, ¼, ¼) and 0.01 eV of Gaussian smearing. A model of springs sketched routes for this step, with its possible partners and the sides from which they meet. A learned potential followed those, and proposed 4 routes. The meta-GGA r²SCAN took a single point at each one's top, and relaxed the ends of the lowest 3, with all atoms free in a fixed lattice. It ran a climbing-image nudged elastic band of five inner images on 2 of them, and the one with about the lowest top is given, with a preference for the named bonds and for low ends. The screened hybrid HSE06 then relaxed that route's ends and band again. The values in the double range-separated hybrid HISS are single points on HSE06's structures. The values in the GGA RPBE are single points on r²SCAN's structures. The periodic images of each stage's fitted dipole are removed by this study's own model of layered dielectrics. Every functional's start, top and end were solved with a search for lower electronic states. This is one step at one site of one model, and another mechanism can be lower. The energies have no vibrations, tunnelling or temperature.", "known_errors": "Against 10 measured activation energies of H₂'s reaction with dangling bonds and of the H's loss, with zero-point terms, HSE06 was 0.35 eV off on average (16% of their size). That missed our marks, but beat predicting no change between like cases. The others' mean misses were: HISS 0.36 eV (17%), r²SCAN 0.39 eV (18%). At the Si and Ge of a channel, its barriers counted from H₂ in the gas were on average 0.33 eV too low (21%), and its energies to free an H atom 0.48 eV too high (18%). Some of the measured barriers count from H₂ dissolved in the oxide, which could move that first error by 0.1 eV (6%) either way. Those are all in Si, SiGe, SiC or SiO₂, and no other material's, passivant's or step's energy was checked. In 162 cases drawn at random, a wider search from another seed found a top over 0.1 eV lower in r²SCAN for 11, by up to 1.05 eV (65% of its barrier). In 124 cases, VASP's r²SCAN barrier on the same structures differed by 0.01 eV on average (0.9%).", "conventions": "The reaction energy is the end's less the start's. Each is this route's own local minimum, with the reactants or the products side by side, and their lowest form can lie well under it. Atoms keep their numbers in the clean stack, but for added ones and the site's own H, which follow those, and z runs across the layers. Each near atom is given in one periodic image, so a bond may cross the cell's edge. An IAO charge is an atom's charge in our DFT code's intrinsic atomic orbitals.", "bonds_in_HSE06": {"broken": ["Ge5–H216", "O176–Hf199"], "formed": ["O103–Hf199", "O121–H216"]}, "barrier_eV": {"HSE06": 0.74, "HISS": 0.97, "r²SCAN": 0.67, "RPBE": 0.36}, "reverse_barrier_eV": {"HSE06": 1.5, "HISS": 1.71, "r²SCAN": 1.34, "RPBE": 1.09}, "reaction_energy_eV": {"HSE06": -0.76, "HISS": -0.73, "r²SCAN": -0.66, "RPBE": -0.73}, "agreement_of_the_functionals": {"spread_of_the_barrier": "0.61 eV, or 82% of HSE06's barrier", "all_give_the_reaction_energy_one_sign": true}, "paths": {"HSE06": {"distance_along_it_angstrom": [0.0, 0.65, 1.44, 2.17, 2.84, 3.61, 4.35], "uncorrected_energy_eV": [0.0, 0.09, 0.75, -0.5, -0.67, -0.65, -0.7], "lengths_angstrom": {"Ge5–H216": [1.54, 1.56, 1.81, 2.49, 2.85, 2.81, 2.76], "O103–Hf199": [3.11, 3.25, 3.21, 3.11, 3.17, 2.63, 2.28], "O121–H216": [2.73, 2.44, 1.54, 0.98, 0.97, 0.97, 0.97], "O176–Hf199": [2.49, 2.36, 2.33, 2.29, 2.22, 2.48, 2.97]}}, "r²SCAN": {"distance_along_it_angstrom": [0.0, 0.71, 1.4, 1.96, 2.77, 3.53, 4.2], "uncorrected_energy_eV": [0.0, 0.13, 0.69, -0.32, -0.6, -0.59, -0.61], "lengths_angstrom": {"Ge5–H216": [1.54, 1.56, 1.81, 2.35, 2.84, 2.8, 2.77], "O103–Hf199": [3.12, 3.25, 3.2, 3.1, 3.16, 2.62, 2.3], "O121–H216": [2.71, 2.35, 1.54, 0.99, 0.97, 0.97, 0.97], "O176–Hf199": [2.42, 2.32, 2.31, 2.3, 2.22, 2.46, 2.89]}}}, "hydrogen's_vibrations_in_r²SCAN": {"moving_atoms_with_all_others_held": ["H216"], "harmonic_modes_per_cm": {"start": [536, 563, 2008], "top": ["1050i", 857, 971], "end": [517, 828, 3522]}, "zero_point_energy_to_add_eV": {"barrier": {"H": -0.079, "D": -0.056}, "reverse_barrier": {"H": -0.188, "D": -0.133}, "reaction_energy": {"H": 0.109, "D": 0.077}}}, "rates": {"about": "Estimates as (kT/h) exp(−barrier/kT), with any zero-point term above, and with no entropy or tunnelling. They are for atoms that already lie as at that end, so the supply of a reactant isn't in them. A barrier under 0.15 eV has none, nor has a path with no top between its ends, or an end that is held or that lies over a dip. The isotope ratio is from the harmonic partition functions of the modes above. An error of 0.1 eV is a factor of 18 at 125 °C, and of 6 at 400 °C.", "forward at 125 °C": {"log10_per_second": {"HSE06": 4.6, "HISS": 1.6, "r²SCAN": 5.4, "RPBE": 9.4}, "spread_in_decades": 7.8, "rate_over_that_with_D_for_every_moving_H": 2.3}, "forward at 400 °C": {"log10_per_second": {"HSE06": 8.2, "HISS": 6.5, "r²SCAN": 8.7, "RPBE": 11.0}, "spread_in_decades": 4.5, "rate_over_that_with_D_for_every_moving_H": 1.8}, "reverse at 125 °C": {"log10_per_second": {"HSE06": -3.7, "HISS": -6.3, "r²SCAN": -1.7, "RPBE": 1.5}, "spread_in_decades": 7.8, "rate_over_that_with_D_for_every_moving_H": 5.5}, "reverse at 400 °C": {"log10_per_second": {"HSE06": 3.3, "HISS": 1.8, "r²SCAN": 4.5, "RPBE": 6.4}, "spread_in_decades": 4.6, "rate_over_that_with_D_for_every_moving_H": 2.8}}, "electrons_in_HSE06": {"gap of Ge, eV": 0.67, "start": {"iao_charges": {"H216": -0.03, "Ge5": 0.05, "O121": -0.79}}, "top": {"iao_charges": {"H216": 0.14, "Ge5": -0.07, "O121": -0.81}}, "end": {"iao_charges": {"H216": 0.37, "Ge5": -0.21, "O121": -0.82}, "localised orbitals over the valence edge of Ge": [{"eV": -0.64, "spin": "both", "filling": 1.0, "largest_shares": {"Ge5": 0.18, "Ge4": 0.07, "Ge18": 0.03, "Ge13": 0.03}}]}}, "ends_in_HSE06": {"start": [{"atom": "H216", "bonds_angstrom": {"Ge5": 1.541}}, {"atom": "Ge5", "bonds_angstrom": {"H216": 1.541, "Ge10": 2.434, "Ge13": 2.444, "Ge4": 2.533}, "bond_angles_degrees": [104.9, 105.9, 106.6, 112.3, 113.0, 113.5]}, {"atom": "O121", "bonds_angstrom": {"Hf199": 1.947, "Hf123": 2.076}, "bond_angles_degrees": [124.7]}], "end": [{"atom": "H216", "bonds_angstrom": {"O121": 0.967}}, {"atom": "Ge5", "bonds_angstrom": {"Ge10": 2.497, "Ge13": 2.514, "Ge4": 2.595}, "bond_angles_degrees": [91.4, 94.4, 95.8]}, {"atom": "O121", "bonds_angstrom": {"H216": 0.967, "Hf199": 2.186, "Hf123": 2.283}, "bond_angles_degrees": [112.8, 113.4, 123.5]}]}, "near_atoms_in_HSE06_angstrom": {"start": {"H216": [-0.29, 0.33, 0.61], "O121": [0.95, -0.47, -1.69], "Ge5": [-0.75, 0.73, 2.02], "Hf199": [2.48, 0.35, -0.81], "O206": [-2.69, -0.67, -1.54], "O108": [2.73, -1.5, 0.54], "O111": [-0.91, 2.65, -1.68], "Hf129": [-1.94, 1.13, -2.48], "O176": [1.59, 2.48, -1.73], "O141": [-0.79, -2.99, -1.83], "Hf123": [1.0, -2.27, -2.71], "Ge10": [-1.66, -1.13, 3.29], "Ge13": [1.08, 1.6, 3.39], "O178": [3.53, -1.09, -1.82], "Ge4": [-2.56, 2.51, 2.02], "O183": [-0.46, 1.07, -3.95], "O154": [2.19, -3.53, -1.56], "O158": [3.75, 1.33, -2.02], "O133": [-0.37, -1.76, -4.23], "O156": [2.26, 0.95, -4.4], "O192": [2.57, -1.92, -4.08], "O103": [5.41, 0.38, 0.22]}, "top, those over 0.1 Å from the start": {"H216": [0.0, 0.0, 0.0], "O121": [0.66, -0.36, -1.34], "Ge5": [-0.59, 0.57, 1.61], "Hf199": [2.39, 0.47, -0.77], "O111": [-0.84, 2.69, -1.8], "Ge10": [-1.56, -1.09, 3.19], "Ge13": [1.04, 1.5, 3.27], "O178": [3.16, -1.11, -1.88], "Ge4": [-2.42, 2.4, 1.89]}, "end, those over 0.1 Å from the start": {"H216": [0.36, -0.47, -0.77], "O121": [1.11, -0.52, -1.38], "Ge5": [-0.63, 0.61, 1.57], "Hf199": [2.96, 0.28, -0.53], "O108": [2.85, -1.6, 0.59], "O111": [-0.88, 2.7, -1.77], "O176": [1.61, 2.63, -1.75], "Ge10": [-1.6, -1.01, 3.2], "Ge13": [0.95, 1.51, 3.31], "Ge4": [-2.47, 2.4, 1.94], "O103": [5.11, 0.21, 0.22]}}, "other_routes_in_r²SCAN": ["Its top lies 0.16 eV over the given one's."], "run_times": ["r²SCAN relaxation in our DFT code (215 atoms): 202 s on 16 vCPUs (AMD EPYC).", "r²SCAN single point with a search for lower states in our DFT code, 4 runs (215 atoms): 225 to 622 s each on 32 vCPUs (AMD EPYC, Intel Xeon).", "sketches of the reaction's routes from a model of springs: 4 s on 2 vCPUs (AMD EPYC).", "searches for saddles and their ends with a learned potential, and not DFT (215 atoms): 17 s on one shared H100.", "r²SCAN single point in our DFT code, 4 runs (215 atoms): 128 to 152 s each on 16 vCPUs (AMD EPYC, Intel Xeon).", "r²SCAN relaxation of a reaction's end in our DFT code, 6 runs (215 atoms): 184 to 525 s each on 16 vCPUs (AMD EPYC, Intel Xeon).", "r²SCAN elastic band in our DFT code, 2 runs (215 atoms): 735 to 949 s each on 32 vCPUs (AMD EPYC, Intel Xeon).", "HSE06 relaxation in our DFT code (215 atoms): 27 s on one H200.", "HSE06 single point with a search for lower states in our DFT code (215 atoms): 64 s on one H200.", "HSE06 relaxation of a reaction's end in our DFT code (215 atoms): 307 s on 32 vCPUs (Intel Xeon).", "HSE06 relaxation of a reaction's end in our DFT code (215 atoms): 22 s on one H100.", "HSE06 elastic band in our DFT code (215 atoms): 136 s on one H100.", "HSE06 single point with a search for lower states in our DFT code, 3 runs (215 atoms): 67 to 71 s each on one H100.", "HISS single point with a search for lower states in our DFT code, 3 runs (215 atoms): 85 to 88 s each on one H100.", "HISS single point with a search for lower states in our DFT code (215 atoms): 97 s on one H200.", "RPBE single point with a search for lower states in our DFT code, 4 runs (215 atoms): 93 to 189 s each on 32 vCPUs (AMD EPYC, Intel Xeon).", "r²SCAN displacements of hydrogen in our DFT code, 3 runs (215 atoms): 478 to 507 s each on 16 vCPUs (Intel Xeon, Intel Xeon 6975P-C)."]}